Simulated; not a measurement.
{"formula": "Sr3MnN3", "space_group": "P6_3/m", "property": "band gap", "method": {"name": "HSE06, without phonons or spin–orbit coupling", "program": "dft"}, "notes": ["HSE06 exaggerates a metal's splitting of the spins, and can make a half-metal of one that really has no such gap, or no moments.", "The calculation keeps the crystal's symmetry, so it could miss a gap that needs orbitals or charges to order, or atoms to pair.", "The remaining notes are on the crystal's structure and ground state.", "r²SCAN can give a metal moments that are too large, or that the real one lacks, and can choose the wrong order."], "caution": "Some of these results are doubtful; see the notes after them.", "structure": {"cell": {"a": 7.634, "c": 5.274}, "sites": [["Sr", "6h", 0.3635, 0.0889, 0.25], ["Mn", "2c", "1/3", "2/3", 0.25], ["N", "6h", 0.1203, 0.6942, 0.25]], "relaxed_in": "r²SCAN", "starting_structure": "a calculated one from the Materials Project"}, "values": {"band_gap_eV": 0.0, "gap_of_one_spin_eV": 1.31}, "ground_state": {"method": "r²SCAN", "program": "dft", "energy_above_hull_meV_per_atom": 0, "band_gap_eV": 0.0, "magnetic_order": "ferromagnetic"}, "notes_on_the_results": {"notes": ["It is a half-metal in HSE06: the minority spin has a gap of 1.31 eV, with the Fermi level about 0.7 eV above the gap's lower edge.", "In r²SCAN it is a half-metal too.", "The remaining notes are on the crystal's structure and ground state.", "Learned potentials relaxed some other structures of this formula and put them higher, and DFT didn't calculate them, so one may still be lower.", "Without a U, r²SCAN may turn an insulating nitride with moments into a metal: in our tests HSE06 opened a gap of over 0.3 eV in 12 of 40 such metals."], "on_the_method": {"known_error": "In our tests HSE06 and r²SCAN disagreed on which magnets are half-metals, as on Co₂MnSi and Co₂FeSi, and we have no test of one spin's gap against measurement."}}, "run_times": {"this_property": ["HSE06 single point with band energies (14 atoms, 80 k-points, bands at 5 k-points, spin-polarised): 8.6 min on 16 vCPUs (Intel Xeon).", "HSE06 single point with band energies (14 atoms, 80 k-points, bands at 5 k-points, spin-polarised): 2.9 min on 32 vCPUs (AMD EPYC).", "PBEsol+U single point, 4 runs (14 atoms, 12 k-points, spin-polarised): 9 to 22 s each on 4 vCPUs (Intel Xeon), summing to 68 s.", "PBEsol+U search for the lowest filling of the orbitals (14 atoms, 12 k-points, spin-polarised, light settings): 26 s on 4 vCPUs (Intel Xeon).", "Together these used 3.9 vCPU-hours."]}}